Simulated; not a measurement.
{"formula": "Ba2CaMg3", "space_group": "P4/mmm", "property": "plasma frequency and Fermi velocity", "method": {"name": "r²SCAN", "program": "The DFT code and BoltzTraP2 26.3.1", "known_error": "In our tests on 28 metals, its plasma frequencies missed the measured ones by 13% in the median and were mostly too high, most of all in the magnets Fe and FeSn, at 1.7 and 2.6 times the measured."}, "notes": ["BoltzTraP2 interpolated the bands from 234 irreducible k-points. The sums over the Fermi surface are at 300 K, without spin–orbit coupling. The plasma frequency is Drude's, unscreened. All electrons are taken to have one mean free path λ, which isn't calculated. Correlations that make electrons heavier are left out."], "values": {"plasma_frequency_eV": 3.68, "rms_fermi_velocity_1e5_m_per_s": 5.1, "resistivity_times_mean_free_path_1e-16_ohm_m2": 19.7, "lowest_plasma_frequency_eV": 3.33, "highest_plasma_frequency_eV": 3.84, "resistivity_times_mean_free_path_along_best_axis_1e-16_ohm_m2": 18.1, "resistivity_times_mean_free_path_along_worst_axis_1e-16_ohm_m2": 23.7}, "structure": {"cell": {"a": 4.21, "c": 12.912}, "sites": [["Ba", "2g", 0, 0, 0.3208], ["Ca", "1a", 0, 0, 0], ["Mg", "1d", 0.5, 0.5, 0.5], ["Mg", "2h", 0.5, 0.5, 0.1366]], "relaxed_in": "r²SCAN", "starting_structure": "a calculated one from the Alexandria database"}, "ground_state": {"method": "r²SCAN", "program": "dft", "energy_above_hull_meV_per_atom": 37, "magnetic_order": "none"}, "notes_on_the_results": {"notes": ["The plasma frequency is 3.84 eV in the ab plane and 3.33 along c, with a root mean square of 3.68. On their own k-mesh, these sums have 0.76 states per eV and atom at the Fermi level.", "The resistivity times λ is 18.1 × 10⁻¹⁶ Ω m² in the ab plane and 23.7 along c, with a harmonic mean of 19.7."]}, "run_times": {"this_property": ["r²SCAN single point with band energies, 2 runs (6 atoms, 196 k-points): 13 s (bands at 45 k-points) and 19 s (bands at 105 k-points) on 4 vCPUs (AMD EPYC).", "r²SCAN single point with band energies, 3 runs (6 atoms, 196 k-points): from 6 s (bands at 234 k-points) to 10 s (bands at 320 k-points) on 16 vCPUs (AMD EPYC), summing to 26 s.", "BoltzTraP2, band interpolation and Boltzmann transport, 3 runs (6 atoms, 6 bands): from 5 s (45 irreducible k-points) to 7 s (105 irreducible k-points) on 4 vCPUs (AMD EPYC), summing to 18 s.", "Together these used 10 vCPU-minutes."]}}